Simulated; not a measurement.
{"formula": "RbC2N7O6", "space_group": "P-1", "property": "elastic stiffness", "method": {"name": "r²SCAN, from the stresses under strains of about 1% with the atoms relaxed, at 0 K", "program": "dft", "known_error": "In our tests of r²SCAN on semiconductors and insulators without moments, the bulk modulus was typically 6% from the measured one (167 crystals), and the shear modulus 4%, mostly too high (57)."}, "notes": ["The constants are the independent ones, in Voigt's notation, with x along a and y in the plane of a and b.", "The first three moduli are a polycrystal's, as Hill's means of Reuss's and Voigt's bounds, and they give the sound speeds and the Debye temperature. The hydrostatic bulk modulus is a single crystal's, in the limit of zero pressure. The minimum conductivity is Cahill's estimate of what vibrations alone would carry in the same solid fully disordered, at high temperature, and isn't the crystal's.", "An elastically stable crystal can still have unstable vibrations.", "The remaining notes are on the crystal's structure and ground state.", "The gap in r²SCAN is typically 20 to 30% too narrow, by our tests."], "structure": {"cell": {"a": 5.901, "b": 7.608, "c": 9.955, "alpha": 84.98, "beta": 78.24, "gamma": 88.39}, "sites": [["Rb", "2i", 0.2426, 0.2029, 0.3354], ["C", "2i", 0.3396, 0.2809, 0.777], ["C", "2i", 0.4822, 0.7035, 0.3492], ["N", "2i", 0.1633, 0.1384, 0.7654], ["N", "2i", 0.2077, 0.4527, 0.8146], ["N", "2i", 0.2155, 0.6206, 0.5138], ["N", "2i", 0.2684, 0.7845, 0.5288], ["N", "2i", 0.3468, 0.5657, 0.4001], ["N", "2i", 0.4369, 0.2158, 0.9087], ["N", "2i", 0.437, 0.8411, 0.4254], ["O", "2i", 0.0009, 0.5471, 0.1684], ["O", "2i", 0.0633, 0.1671, 0.671], ["O", "2i", 0.1421, 0.0122, 0.8497], ["O", "2i", 0.3265, 0.2592, 0.0173], ["O", "2i", 0.3307, 0.5728, 0.8265], ["O", "2i", 0.3898, 0.8742, 0.1108]], "relaxed_in": "r²SCAN", "starting_structure": "a measured one from the Crystallography Open Database"}, "values": {"bulk_modulus_GPa": 10.8, "shear_modulus_GPa": 5.8, "young_modulus_GPa": 14.7, "poisson_ratio": 0.27, "elastically_stable": true, "elastic_constants_GPa": {"C11": 14.8, "C12": 7.0, "C13": 7.0, "C22": 20.3, "C23": 7.2, "C33": 21.6, "C44": 5.6, "C55": 6.5, "C66": 5.7, "C14": -0.2, "C15": 0.4, "C16": -0.8, "C24": 0.8, "C25": -1.0, "C26": -0.3, "C34": -1.4, "C35": 0.0, "C36": -1.5, "C45": -0.3, "C46": -0.2, "C56": 0.0}, "density_g_per_cm3": 2.31, "hydrostatic_bulk_modulus_GPa": 10.5, "bulk_modulus_bounds_GPa": [10.5, 11.0], "shear_modulus_bounds_GPa": [5.7, 5.9], "universal_anisotropy_index": 0.28, "bulk_over_shear_modulus": 1.86, "young_moduli_along_x_y_z_GPa": [11.2, 15.7, 16.7], "linear_compressibilities_along_x_y_z_per_TPa": [44.8, 25.1, 24.7], "longitudinal_sound_speed_km_per_s": 2.83, "transverse_sound_speed_km_per_s": 1.58, "mean_sound_speed_km_per_s": 1.76, "debye_temperature_K": 220, "minimum_lattice_thermal_conductivity_W_per_m_K": 0.58}, "ground_state": {"method": "r²SCAN", "program": "dft", "energy_above_hull_meV_per_atom": 732, "magnetic_order": "none"}, "run_times": {"this_property": ["r²SCAN relaxation in a fixed cell for the elastic constants, 13 runs (32 atoms, 54 k-points): from 21 s (4 steps) to 58 s (10 steps) on 16 vCPUs (AMD EPYC), summing to 9.7 min."]}}